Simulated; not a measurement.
{"formula": "LaIrGe", "space_group": "I4_1md", "property": "relaxed structure and formation energy", "method": {"name": "r²SCAN", "program": "dft", "known_error": "On alloys and other crystals with few anions or none in our tests, it missed measured formation enthalpies by 0.05 eV per atom and volumes by 1.5% on average."}, "notes": ["A learned potential took the relaxation's first steps, and DFT finished it. No distortion of lower symmetry was looked for, except any that an order of spins or orbitals brings, so the crystal may be unstable against one.", "The values with spin–orbit coupling rest on a further run, with no atom moved. All the others leave it out.", "The hull is built from a list of measured and predicted phases of these elements, in the same method. Most of those were relaxed by a learned potential and then loosely by DFT, which in a few left the potential's cell as it was.", "In our tests the cohesive energies of 22 transition metals missed by 0.4 eV per atom on average, and a compound carries its elements' errors in proportion.", "The states at the Fermi level are averaged over about 0.1 eV.", "The formation energy is relative to double hcp La, fcc Ir and diamond Ge.", "A real form can lie above another if it is made at high pressure or temperature. DFT can also misrank two forms, as r²SCAN puts rutile above anatase, and hcp Co above bcc."], "structure": {"cell": {"a": 4.372, "c": 14.246}, "sites": [["La", "4a", 0, 0, 0], ["Ir", "4a", 0, 0, 0.4061], ["Ge", "4a", 0, 0, 0.5785]], "relaxed_in": "r²SCAN", "before_relaxation": {"source": "a calculated one from the Materials Project", "space_group": "I4_1md", "cell": {"a": 4.375, "c": 14.235}, "sites": [["La", "4a", 0, 0, 0], ["Ir", "4a", 0, 0, 0.4061], ["Ge", "4a", 0, 0, 0.5789]]}}, "values": {"formation_energy_eV_per_atom": -0.937, "energy_above_hull_meV_per_atom": 6, "cohesive_energy_eV_per_atom": 5.92, "band_gap_eV": 0.0, "states_at_fermi_level_per_eV_per_atom": 0.38, "unenhanced_sommerfeld_coefficient_mJ_per_K2_per_mol_of_atoms": 0.9, "density_g_per_cm3": 9.85, "volume_Å3_per_atom": 22.7, "magnetic_order": "none", "formation_energy_with_spin_orbit_eV_per_atom": -0.93, "band_gap_with_spin_orbit_eV": 0.0, "states_at_fermi_level_with_spin_orbit_per_eV_per_atom": 0.4, "dimensions_of_bonding": 3, "is_polar": true, "nearest_neighbours_Å": {"Ir–Ge": 2.45, "La–Ir": 3.12}, "neighbours": {"La": "6 Ir (2 at 3.12 and 4 at 3.37 Å) and 6 Ge (2 at 3.28 and 4 at 3.29 Å)", "Ir": "3 Ge (2 at 2.45 and 1 at 2.46 Å) and 6 La (2 at 3.12 and 4 at 3.37 Å)", "Ge": "3 Ir (2 at 2.45 and 1 at 2.46 Å) and 6 La (2 at 3.28 and 4 at 3.29 Å)"}, "lowest_mixture_of_other_formulas": [{"formula": "La4Ir4Ge3", "space_group": "C2/c", "share_of_atoms": 0.407, "formation_energy_eV_per_atom": -0.927, "structure_is_by_analogy": true}, {"formula": "La3Ir4Ge4", "space_group": "Immm", "share_of_atoms": 0.407, "formation_energy_eV_per_atom": -0.922, "structure_is_by_analogy": true}, {"formula": "La2IrGe2", "space_group": "C2/m", "share_of_atoms": 0.185, "formation_energy_eV_per_atom": -0.95, "structure_is_from": "Alexandria"}], "energy_above_that_mixture_meV_per_atom": -8}, "measured": ["Measured: band gap 0 eV (tI12 (LaPtSi), a metal, no gap)."], "notes_on_the_results": {"notes": ["The crystal lies 6 meV per atom above another structure of this formula, one built by analogy with a form of LaIrSi, in space group P2_13. That structure has a formation energy of −0.943 eV per atom and 23.0 Å³ per atom, and is listed with 12 atoms in its primitive cell. On its own mesh of k-points, that structure's gap is zero in r²SCAN.", "The relaxed crystal is itself among the listed phases, one from the Materials Project, and the Materials Project or the COD lists a sample in its space group.", "No lower state came from starting with parallel or opposed spins."]}, "run_times": {"relaxation_and_ground_state": ["r²SCAN single point, 8 runs (6 atoms): from 6 s (243 k-points, light settings) to 41 s (243 k-points, spin-polarised, light settings) on 4 vCPUs (AMD EPYC), summing to 2.5 min.", "r²SCAN single point, 2 runs (spin-polarised, light settings): 41 s (12 atoms, 128 k-points) and 55 s (24 atoms, 64 k-points) on 16 vCPUs (AMD EPYC).", "r²SCAN relaxation (6 atoms, 288 k-points, 5 steps): 35 s on 4 vCPUs (AMD EPYC).", "r²SCAN single point with band energies (6 atoms, 400 k-points, bands at 172 k-points): 27 s on 4 vCPUs (AMD EPYC).", "r²SCAN single point with density of states (6 atoms, 147 k-points, 1,176-point k-mesh for the density of states): 14 s on 4 vCPUs (AMD EPYC).", "r²SCAN+SOC single point with density of states (6 atoms, 147 k-points, 1,176-point k-mesh for the density of states): 28 s on 16 vCPUs (AMD EPYC).", "Together these used 48 vCPU-minutes."]}}